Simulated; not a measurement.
{"subject": "A step of wet etching: the B–O bond of BF₂–OSi(OH)₃, attacked in water by H₂F₃⁻, with 3 further water molecules", "context": "The cluster is a free molecule that stands for one site of borosilicate glass, with no lattice to hold it. The etchant is met in concentrated HF. Clusters and etchants are crossed systematically, so this needn't be a workable etch, and one step's rate isn't a film's etch rate.", "cluster_smiles": "O[Si](O)(O)[O:2][B:1](F)F", "etchant_smiles": "[F-:3].F.F", "numbered_atoms": "1 is the centre, 2 leaves it, and 3 or an atom like it attacks. Protons on N, O, S and halogens are free to move, so the names are of the starting forms.", "total_charge": -1, "method": {"search": "A learned potential (OrbMol-v2), with a correction for the solvent that we fitted to DFT, searched at random for the complexes, intermediates and saddles, with protons passing directly or by way of the other molecules. It kept only paths on which the named etchant breaks the named bond, though a water may bind the centre too, and which leave the cluster's other bonds whole. So an attack by another of the molecules, on another bond or on a capping group may be faster. Most of that search ran on a quicker network that we taught to copy the potential, which then refined the lowest. All structures are closed shells, so no path by way of radicals, or of the solid's own electrons and holes, was searched.", "structures_and_vibrations": "B3LYP-D4 in PySCF, in a C-PCM continuum of water with SMD's radii (but at least 2 Å for metals), then converged the lowest candidates, followed each saddle downhill to both its ends by relaxations in short steps, and gave the vibrations, by differences of its forces. Its basis is def2-SVP on H to F, and def2-TZVP on heavier atoms without the main groups' f functions, with diffuse functions on N, chalcogens and halogens. Every structure, vibration and energy here is from DFT or beyond. ", "energies": "Final energies are single points by PySCF, in the def2-TZVPD basis with density fitting, in SMD's continuum of water at 25 °C, with SMD18's radii for Br and I and at least 2 Å for each metal. Elements past Kr have def2's scalar-relativistic core potentials, and there is no other relativity, no spin–orbit coupling and no counterpoise correction. The second continuum is C-PCM, with 1.2 times the van der Waals radii (1.32 Å for H, and at least 2.4 Å for metals) and no surface tensions. The values in a vacuum are on the same structures. There most ions with two or more negative charges don't bind their last electrons, which only the basis holds in. CCSD(T) is a composite estimate of its basis limit in a vacuum, with ωB97M-V's solvation energy added: Hartree–Fock in quadruple zeta, MP2's correlation extrapolated from triple and quadruple zeta (both by PySCF), and Psi4's DLPNO-CCSD(T) less its local MP2 in triple zeta, with its normal cut-offs, but for a tight one on pairs and looser ones on triples. The bases are jun-cc-pV(n+d)Z for H, B to F and Al to Cl, cc-pwCVnZ for the d block, and aug-cc-pwCVnZ less its highest diffuse shell for the heavier p block, with core potentials from Cu on. The d block's outer cores and the heavier p block's d shells are correlated, and other cores are frozen. On 14 small reactions of ours, the local approximation was 0.014 eV (0.6% of their mean size) from canonical CCSD(T) on average, and at most 0.04 eV (3%), and bound every complex a little too weakly.", "charges_and_bond_orders": "Charges, Wiberg's bond orders (both in intrinsic atomic orbitals) and frontier levels are ωB97M-V's in SMD. Atoms are numbered by their lines in that point's own structure, and angles are in degrees.", "free_energies": "A free energy adds to each method's energy the zero-point and thermal terms of a rigid rotor and harmonic oscillator, with Grimme's free-rotor entropy for soft modes, at 1 mol/L. Each state is the lowest arrangement that was found for it, with no symmetry number or entropy of conformers, so values are for one bond. Changes of conformer and of hydrogen bonds, the moves of protons away from an intermediate's centre or within the reactants' and products' complexes, and a metal's uptake of water are all taken to be fast.", "barriers_and_rates": "The barrier is the largest rise in free energy along the path, from the separate reactants, their complex, or any intermediate that is reached before that rise's top. B3LYP-D4, with estimated thermal terms, judges which minima off the path are so reached. But where such a minimum seemed deep enough to raise the barrier, and its way in lay within about 30 kJ/mol of that top, ωB97M-V at 25 °C settles it for all methods. Every method's barrier is along the path that is lowest by ωB97M-V, which needn't be its own lowest. Rates are Eyring's, with no tunnelling or recrossing. The continuum is that of pure water at 25 °C at every temperature, which is a rough stand-in for a hot or concentrated bath, and its own entropy is counted in the energy. Bringing molecules together costs a gas's entropy here, so a barrier from the separate reactants probably grows too fast with temperature, by roughly 15 kJ/mol in 100 K, and these rates give no reliable activation energy."}, "known_errors": "These calculations missed their check against measurements, in every method. On 31 measured rates of molecules in water, ωB97M-V's barriers are 13 kJ/mol (17%) off on average, which is over a hundredfold in rate. It orders 49 of 53 clearly different pairs of molecules' rates rightly, but its differences are about as far off as the measured ones are large. Against 19 etch rates of Si, Ge and their compounds, each taken as one site's barrier, it's 27 kJ/mol (30%) off, and orders only 16 of 21 clear pairs rightly, so it doesn't predict selectivities. Its 22 activation energies are 30 kJ/mol (51%) too low on average. No molecule tested an oxidation, fluoride's attack on Si, or any bond of Si or Ge but Si–O, and nothing tested HfO₂, ZrO₂, a low-k film or any III–V compound but AlN. For four reactions of fluoroborates, ωB97M-V's barriers are 16 kJ/mol (17%) off on average. In our own tests, three new searches in place of the one, with an earlier and less thorough way of following them up, moved 102 barriers by 4 kJ/mol (6%) on average, 13 of them by over 10, and by at most 26. Converging and vibrating the structures again in a triple-zeta basis on every atom moved 21 smaller cases' barriers by 1.2 kJ/mol (1.4%) on average, and by at most 4. The forces leave out the grid's response. Adding it, on a finer grid, moved 34 structures' free energies by 0.3 kJ/mol on average (0.4% of a typical barrier), and by at most 3.", "separate_reactants": {"about": "The zero of every level is the cluster alone at 1 mol/L, and the etchant together with its waters at 1 mol/L, each in the continuum.", "cluster": {"centre": "B6", "centre's_charge": 1.18, "centre's_neighbours": [{"atoms": "B6–O5", "group": "O(Si), which leaves", "length_ang": 1.337, "bond_order": 1.03, "charge": -0.87, "hydrogen_bonds_accepted": 0}, {"atoms": "B6–F7", "group": "F", "length_ang": 1.334, "bond_order": 0.87, "charge": -0.44, "hydrogen_bonds_accepted": 0, "angle_from_the_leaving_atom": 121}, {"atoms": "B6–F8", "group": "F", "length_ang": 1.338, "bond_order": 0.86, "charge": -0.44, "hydrogen_bonds_accepted": 0, "angle_from_the_leaving_atom": 123}], "highest_filled_eV": -11.896, "lowest_empty_eV": 0.485}, "etchant_with_its_waters": {"molecules": "HF₂⁻ + HF + 3 H₂O", "highest_filled_eV": -11.493}}, "lowest_path_found": [{"point": "the reactants' complex", "molecules": "BSiH₃O₄F₂ + HF₂⁻ + HF + 3 H₂O", "free_energy_at_25_C_kJ_per_mol": {"ωB97M-V": 0.5, "PBE0-D3(BJ)": 4.5, "r²SCAN-D4": -9.2, "LC-ωPBE-D3(BJ)": 10.4, "ωB97M-V in C-PCM": 5.6}, "energy_without_thermal_terms_by_ωB97M-V_kJ_per_mol": -69.3, "centre": "B6", "centre's_charge": 1.12, "centre's_neighbours": [{"atoms": "B6–O5", "group": "O(Si), which leaves", "length_ang": 1.337, "bond_order": 1.02, "charge": -0.87, "hydrogen_bonds_accepted": 0}, {"atoms": "B6–F7", "group": "F", "length_ang": 1.342, "bond_order": 0.85, "charge": -0.44, "hydrogen_bonds_accepted": 0, "angle_from_the_leaving_atom": 123}, {"atoms": "B6–F8", "group": "F", "length_ang": 1.34, "bond_order": 0.85, "charge": -0.44, "hydrogen_bonds_accepted": 0, "angle_from_the_leaving_atom": 120}]}, {"point": "held point 1", "what": "No lower saddle was found for this part, in which B6–O13 forms, H18 moves from F10 to O12 and H23 moves from O13 to F10. In its place this is the structure relaxed with B6–O13 held apart, from which DFT falls to the bonded side when it's let go.", "force_left_on_that_bond_eV_per_ang": 0.01, "free_energy_at_25_C_kJ_per_mol": {"ωB97M-V": 13.9, "PBE0-D3(BJ)": 10.7, "r²SCAN-D4": 4.5, "LC-ωPBE-D3(BJ)": 17.3, "ωB97M-V in C-PCM": 14.6}, "energy_without_thermal_terms_by_ωB97M-V_kJ_per_mol": -50.6, "centre": "B6", "centre's_charge": 1.15, "centre's_neighbours": [{"atoms": "B6–O5", "group": "O(Si), which leaves", "length_ang": 1.335, "bond_order": 1.04, "charge": -0.87, "hydrogen_bonds_accepted": 0}, {"atoms": "B6–F7", "group": "F", "length_ang": 1.337, "bond_order": 0.86, "charge": -0.44, "hydrogen_bonds_accepted": 0, "angle_from_the_leaving_atom": 121}, {"atoms": "B6–F8", "group": "F", "length_ang": 1.337, "bond_order": 0.86, "charge": -0.44, "hydrogen_bonds_accepted": 0, "angle_from_the_leaving_atom": 123}, {"atoms": "B6–O13", "group": "OH₂", "length_ang": 3.1, "bond_order": 0.03, "charge": -0.76, "hydrogen_bonds_accepted": 1, "angle_from_the_leaving_atom": 85}]}, {"point": "intermediate 1", "what": "an adduct", "molecules": "BSiH₄O₅F₂⁻ + 3 HF + 2 H₂O", "free_energy_at_25_C_kJ_per_mol": {"ωB97M-V": -37.6, "PBE0-D3(BJ)": -40.7, "r²SCAN-D4": -51.2, "LC-ωPBE-D3(BJ)": -37.5, "ωB97M-V in C-PCM": -29.4}, "energy_without_thermal_terms_by_ωB97M-V_kJ_per_mol": -109.0, "centre": "B6", "centre's_charge": 1.01, "centre's_neighbours": [{"atoms": "B6–O5", "group": "O(Si), which leaves", "length_ang": 1.438, "bond_order": 0.8, "charge": -0.92, "hydrogen_bonds_accepted": 0}, {"atoms": "B6–F7", "group": "F", "length_ang": 1.441, "bond_order": 0.68, "charge": -0.5, "hydrogen_bonds_accepted": 1, "angle_from_the_leaving_atom": 108}, {"atoms": "B6–F8", "group": "F", "length_ang": 1.415, "bond_order": 0.72, "charge": -0.52, "hydrogen_bonds_accepted": 0, "angle_from_the_leaving_atom": 111}, {"atoms": "B6–O13", "group": "OH", "length_ang": 1.477, "bond_order": 0.72, "charge": -0.72, "hydrogen_bonds_accepted": 1, "angle_from_the_leaving_atom": 115}]}, {"point": "saddle 1", "what": "Between the two ends of its descents, H18 moves from F11 to O5.", "unstable_mode_per_cm": "46i", "that_mode_mostly_changes": ["F11–H18", "O5–H18"], "free_energy_at_25_C_kJ_per_mol": {"ωB97M-V": -22.1, "PBE0-D3(BJ)": -23.2, "r²SCAN-D4": -33.3, "LC-ωPBE-D3(BJ)": -20.5, "ωB97M-V in C-PCM": -18.4}, "energy_without_thermal_terms_by_ωB97M-V_kJ_per_mol": -92.4, "note": "By ωB97M-V, with the thermal terms, it lies under a neighbouring minimum, and so is no barrier from that side.", "centre": "B6", "centre's_charge": 1.02, "centre's_neighbours": [{"atoms": "B6–O5", "group": "OH(Si), which leaves", "length_ang": 1.538, "bond_order": 0.61, "charge": -0.82, "hydrogen_bonds_accepted": 0}, {"atoms": "B6–F7", "group": "F", "length_ang": 1.402, "bond_order": 0.73, "charge": -0.5, "hydrogen_bonds_accepted": 0, "angle_from_the_leaving_atom": 107}, {"atoms": "B6–F8", "group": "F", "length_ang": 1.409, "bond_order": 0.73, "charge": -0.51, "hydrogen_bonds_accepted": 0, "angle_from_the_leaving_atom": 106}, {"atoms": "B6–O13", "group": "OH", "length_ang": 1.436, "bond_order": 0.82, "charge": -0.77, "hydrogen_bonds_accepted": 1, "angle_from_the_leaving_atom": 111}], "other_changing_bonds": [{"atoms": "O5–H18", "length_ang": 1.152, "bond_order": 0.45}, {"atoms": "F11–H18", "length_ang": 1.2, "bond_order": 0.35}]}, {"point": "intermediate 2", "what": "an adduct", "molecules": "BSiH₅O₅F₂ + HF₂⁻ + F⁻ + H₃O⁺ + H₂O", "free_energy_at_25_C_kJ_per_mol": {"ωB97M-V": -19.9, "PBE0-D3(BJ)": -22.3, "r²SCAN-D4": -35.6, "LC-ωPBE-D3(BJ)": -19.6, "ωB97M-V in C-PCM": -11.7}, "energy_without_thermal_terms_by_ωB97M-V_kJ_per_mol": -95.0, "centre": "B6", "centre's_charge": 1.04, "centre's_neighbours": [{"atoms": "B6–O5", "group": "OH(Si), which leaves", "length_ang": 1.529, "bond_order": 0.61, "charge": -0.77, "hydrogen_bonds_accepted": 0}, {"atoms": "B6–F7", "group": "F", "length_ang": 1.404, "bond_order": 0.73, "charge": -0.5, "hydrogen_bonds_accepted": 0, "angle_from_the_leaving_atom": 107}, {"atoms": "B6–F8", "group": "F", "length_ang": 1.405, "bond_order": 0.74, "charge": -0.51, "hydrogen_bonds_accepted": 0, "angle_from_the_leaving_atom": 107}, {"atoms": "B6–O14", "group": "OH", "length_ang": 1.437, "bond_order": 0.81, "charge": -0.75, "hydrogen_bonds_accepted": 1, "angle_from_the_leaving_atom": 107}]}, {"point": "saddle 2", "what": "Between the two ends of its descents, B6–F10 forms and B6–O5 breaks.", "unstable_mode_per_cm": "48i", "that_mode_mostly_changes": ["O5–B6"], "free_energy_at_25_C_kJ_per_mol": {"ωB97M-V": 23.5, "PBE0-D3(BJ)": 24.4, "r²SCAN-D4": 16.3, "LC-ωPBE-D3(BJ)": 30.5, "ωB97M-V in C-PCM": 26.4}, "energy_without_thermal_terms_by_ωB97M-V_kJ_per_mol": -46.9, "centre": "B6", "centre's_charge": 1.14, "centre's_neighbours": [{"atoms": "B6–O5", "group": "OH(Si), which leaves", "length_ang": 2.74, "bond_order": 0.06, "charge": -0.92, "hydrogen_bonds_accepted": 0}, {"atoms": "B6–F7", "group": "F", "length_ang": 1.338, "bond_order": 0.86, "charge": -0.44, "hydrogen_bonds_accepted": 0, "angle_from_the_leaving_atom": 104}, {"atoms": "B6–F8", "group": "F", "length_ang": 1.339, "bond_order": 0.85, "charge": -0.44, "hydrogen_bonds_accepted": 0, "angle_from_the_leaving_atom": 84}, {"atoms": "B6–O13", "group": "OH", "length_ang": 1.341, "bond_order": 1.04, "charge": -0.74, "hydrogen_bonds_accepted": 1, "angle_from_the_leaving_atom": 88}]}, {"point": "the products' complex", "molecules": "SiH₄O₄ + BF₄⁻ + HF + 3 H₂O", "free_energy_at_25_C_kJ_per_mol": {"ωB97M-V": -79.1, "PBE0-D3(BJ)": -73.0, "r²SCAN-D4": -80.7, "LC-ωPBE-D3(BJ)": -70.4, "ωB97M-V in C-PCM": -71.3}, "energy_without_thermal_terms_by_ωB97M-V_kJ_per_mol": -152.5, "centre": "B6", "centre's_charge": 1.13, "centre's_neighbours": [{"atoms": "B6–O5", "group": "OH(Si), which leaves", "length_ang": 3.757, "bond_order": 0, "charge": -0.93, "hydrogen_bonds_accepted": 0}, {"atoms": "B6–F7", "group": "F", "length_ang": 1.412, "bond_order": 0.71, "charge": -0.5, "hydrogen_bonds_accepted": 1}, {"atoms": "B6–F8", "group": "F", "length_ang": 1.414, "bond_order": 0.7, "charge": -0.5, "hydrogen_bonds_accepted": 1}, {"atoms": "B6–F10", "group": "F", "length_ang": 1.418, "bond_order": 0.69, "charge": -0.5, "hydrogen_bonds_accepted": 1}, {"atoms": "B6–F11", "group": "F", "length_ang": 1.396, "bond_order": 0.74, "charge": -0.51, "hydrogen_bonds_accepted": 0}]}], "other_minima": [{"point": "intermediate 3", "what": "an adduct", "molecules": "BSiH₃O₄F₃⁻ + HF₂⁻ + H₃O⁺ + 2 H₂O", "free_energy_at_25_C_kJ_per_mol": {"ωB97M-V": -67.6, "PBE0-D3(BJ)": -65.0, "r²SCAN-D4": -78.0, "LC-ωPBE-D3(BJ)": -62.2, "ωB97M-V in C-PCM": -54.6}, "energy_without_thermal_terms_by_ωB97M-V_kJ_per_mol": -147.8, "centre": "B6", "centre's_charge": 1.06, "centre's_neighbours": [{"atoms": "B6–O5", "group": "O(Si), which leaves", "length_ang": 1.445, "bond_order": 0.77, "charge": -0.91, "hydrogen_bonds_accepted": 1}, {"atoms": "B6–F7", "group": "F", "length_ang": 1.417, "bond_order": 0.71, "charge": -0.52, "hydrogen_bonds_accepted": 0, "angle_from_the_leaving_atom": 111}, {"atoms": "B6–F8", "group": "F", "length_ang": 1.409, "bond_order": 0.72, "charge": -0.52, "hydrogen_bonds_accepted": 0, "angle_from_the_leaving_atom": 110}, {"atoms": "B6–F9", "group": "F", "length_ang": 1.437, "bond_order": 0.68, "charge": -0.5, "hydrogen_bonds_accepted": 1, "angle_from_the_leaving_atom": 111}], "imaginary_modes_counted_as_real_per_cm": ["49i"]}], "ways_into_side_wells": [{"from": "the reactants' complex", "to": "intermediate 3", "point": "held point 2", "what": "No lower saddle was found for this part, in which B6–F9 forms and H20 moves from F9 to O12. In its place this is the structure relaxed with B6–F9 held apart, from which DFT falls to the bonded side when it's let go.", "force_left_on_that_bond_eV_per_ang": 0.08, "free_energy_at_25_C_kJ_per_mol": {"ωB97M-V": 6.3, "PBE0-D3(BJ)": 5.3, "r²SCAN-D4": -4.7, "LC-ωPBE-D3(BJ)": 12.5, "ωB97M-V in C-PCM": 11.6}, "energy_without_thermal_terms_by_ωB97M-V_kJ_per_mol": -59.7, "centre": "B6", "centre's_charge": 1.14, "centre's_neighbours": [{"atoms": "B6–O5", "group": "O(Si), which leaves", "length_ang": 1.34, "bond_order": 1.03, "charge": -0.87, "hydrogen_bonds_accepted": 1}, {"atoms": "B6–F7", "group": "F", "length_ang": 1.334, "bond_order": 0.87, "charge": -0.43, "hydrogen_bonds_accepted": 0, "angle_from_the_leaving_atom": 120}, {"atoms": "B6–F8", "group": "F", "length_ang": 1.337, "bond_order": 0.87, "charge": -0.43, "hydrogen_bonds_accepted": 0, "angle_from_the_leaving_atom": 123}, {"atoms": "B6–F9", "group": "FH", "length_ang": 3.007, "bond_order": 0.04, "charge": -0.58, "hydrogen_bonds_accepted": 1, "angle_from_the_leaving_atom": 99}]}, {"from": "intermediate 2", "to": "an adduct", "point": "saddle 3", "what": "Between the two ends of its descents, H19 moves from O5 to F11 and H25 moves from O12 to O14.", "unstable_mode_per_cm": "377i", "that_mode_mostly_changes": ["O14–H25", "O12–H25"], "free_energy_at_25_C_kJ_per_mol": {"ωB97M-V": 30.2, "PBE0-D3(BJ)": 27.9, "r²SCAN-D4": 16.0, "LC-ωPBE-D3(BJ)": 28.1, "ωB97M-V in C-PCM": 46.8}, "energy_without_thermal_terms_by_ωB97M-V_kJ_per_mol": -38.8, "centre": "B6", "centre's_charge": 1.05, "centre's_neighbours": [{"atoms": "B6–O5", "group": "OH(Si), which leaves", "length_ang": 1.513, "bond_order": 0.64, "charge": -0.77, "hydrogen_bonds_accepted": 0}, {"atoms": "B6–F7", "group": "F", "length_ang": 1.391, "bond_order": 0.76, "charge": -0.49, "hydrogen_bonds_accepted": 0, "angle_from_the_leaving_atom": 109}, {"atoms": "B6–F8", "group": "F", "length_ang": 1.395, "bond_order": 0.76, "charge": -0.5, "hydrogen_bonds_accepted": 0, "angle_from_the_leaving_atom": 108}, {"atoms": "B6–O14", "group": "OH", "length_ang": 1.474, "bond_order": 0.72, "charge": -0.68, "hydrogen_bonds_accepted": 1, "angle_from_the_leaving_atom": 107}], "other_changing_bonds": [{"atoms": "O5–H19", "length_ang": 1.06, "bond_order": 0.57}, {"atoms": "F11–H19", "length_ang": 1.368, "bond_order": 0.23}, {"atoms": "O12–H25", "length_ang": 1.165, "bond_order": 0.46}, {"atoms": "O14–H25", "length_ang": 1.255, "bond_order": 0.36}]}], "net_reaction": {"about": "That bond's reaction with the neutral reagent, between separate molecules in the continuum with no explicit water, each at 1 mol/L but for water, which is pure. Against eight measured equilibria, ωB97M-V's net reactions are 28 kJ/mol (109%) too favourable for the four in which HF replaces a borate's OH, and 6 (47%) off on average for the rest. Against the NBS tables (Wagman et al., J. Phys. Chem. Ref. Data 11, Suppl. 2, 1982), ωB97M-V in SMD hydrates a lone HF 14 kJ/mol (43%) too weakly, and a water 4 kJ/mol (16%) too strongly, which by itself makes the side with HF too high.", "smiles": "F + O[Si](O)(O)OB(F)F >> FB(F)F + O[Si](O)(O)O", "free_energy_at_25_C_kJ_per_mol": {"ωB97M-V": -12.2, "PBE0-D3(BJ)": -12.0, "r²SCAN-D4": -15.0, "LC-ωPBE-D3(BJ)": -10.8, "CCSD(T)": -12.9, "ωB97M-V in C-PCM": -6.5}, "energy_without_thermal_terms_by_ωB97M-V_kJ_per_mol": -4.2}, "other_saddles_or_held_points": {"about": "These are the structures' own B3LYP-D4 energies, with no thermal terms, above the reactants' complex. None is on the paths above.", "list": [{"between": ["the products' complex", "intermediate 1"], "is_a_saddle": true, "energy_kJ_per_mol": 25.1, "changing_bonds_ang": ["O–B 2.86", "O–H 1.03", "F–H 1.43"]}, {"between": ["the products' complex", "an adduct"], "is_a_saddle": true, "energy_kJ_per_mol": 35.1, "changing_bonds_ang": ["O–B 3.15", "B–F 3.62", "F–H 0.99", "O–H 1.48"]}]}, "starts_in_the_search": 7672, "series": ["B–OSi(OH)₃, with OH or F on the centre, in which what changes is the number of F groups on the centre", "BF₂–OSi(OH)₃ with each etchant"], "structures_ang": {"the separate cluster": ["O -1.781 0.660 1.053", "Si -0.411 -0.077 0.591", "O 0.725 0.113 1.736", "O -0.546 -1.670 0.285", "O -0.028 0.740 -0.793", "B 0.957 0.749 -1.697", "F 0.916 1.581 -2.739", "F 2.023 -0.056 -1.617", "H -2.229 0.372 1.863", "H 1.533 -0.423 1.716", "H -1.158 -1.988 -0.396"], "the reactants' complex": ["O 1.249 -0.223 1.073", "Si 0.511 -1.297 0.073", "O -0.181 -2.520 0.881", "O 1.576 -1.913 -0.967", "O -0.611 -0.435 -0.792", "B -1.866 0.022 -0.725", "F -2.774 -0.469 0.132", "F -2.328 0.866 -1.658", "F 1.330 2.061 -2.556", "F -1.436 1.881 0.795", "F -0.626 0.815 2.656", "O 2.249 -0.464 -3.089", "O -1.519 -1.689 3.056", "O 1.068 2.313 -0.179", "H 0.683 0.152 1.793", "H -0.709 -2.293 1.697", "H 1.832 -1.381 -1.775", "H 1.391 1.485 0.241", "H -1.082 1.394 1.710", "H 1.911 0.447 -2.946", "H 1.797 -0.777 -3.888", "H -2.480 -1.741 2.939", "H -1.304 -0.729 3.002", "H 1.201 2.169 -1.538", "H 0.116 2.327 0.069"], "held point 1": ["O 0.632 1.090 -1.200", "Si 0.950 -0.404 -1.765", "O 1.770 -1.344 -0.745", "O 1.872 -0.362 -3.107", "O -0.518 -1.068 -2.176", "B -1.643 -1.467 -1.577", "F -2.720 -1.786 -2.301", "F -1.759 -1.602 -0.252", "F 0.980 -1.776 1.641", "F -1.939 1.037 1.956", "F -0.342 -3.673 2.101", "O 0.285 0.531 2.553", "O -1.905 1.487 -0.674", "O 1.885 2.068 1.048", "H -0.331 1.316 -1.008", "H 1.449 -1.511 0.190", "H 1.599 0.204 -3.845", "H -0.903 0.791 2.231", "H 0.220 -2.860 1.901", "H 0.887 1.154 2.058", "H 0.532 -0.384 2.229", "H -2.237 2.380 -0.850", "H -1.988 1.359 0.302", "H 1.726 3.023 1.108", "H 1.499 1.795 0.183"], "intermediate 1": ["O -0.405 1.365 3.105", "Si -0.582 1.014 1.514", "O 0.749 1.520 0.672", "O -1.845 1.861 0.923", "O -0.753 -0.580 1.440", "B -1.266 -1.626 0.596", "F -0.344 -2.734 0.632", "F -2.515 -2.086 1.075", "F 0.744 -0.722 -2.371", "F -2.864 0.629 -1.245", "F 2.879 -0.061 1.002", "O 2.083 -1.878 -0.334", "O -1.467 -1.237 -0.815", "O 0.732 1.601 -1.975", "H -0.159 2.269 3.352", "H 1.584 1.022 0.838", "H -2.277 1.539 0.100", "H 1.704 -1.477 -1.151", "H 2.539 -0.867 0.429", "H 1.306 -2.281 0.110", "H 0.764 0.369 -2.220", "H -0.640 -1.116 -1.328", "H -2.256 -0.228 -1.075", "H 0.746 1.674 -0.976", "H 1.543 2.029 -2.297"], "saddle 1": ["O 1.788 0.108 -2.957", "Si 1.385 0.214 -1.383", "O 2.537 -0.512 -0.495", "O 1.119 1.753 -0.950", "O -0.006 -0.690 -1.201", "B -1.452 -0.350 -1.599", "F -1.388 0.678 -2.551", "F -1.972 -1.527 -2.171", "F 2.315 -0.141 2.136", "F -1.408 -1.891 1.898", "F 0.021 -2.606 0.160", "O 0.045 0.317 2.686", "O -2.212 0.094 -0.465", "O -0.874 2.026 0.826", "H 2.582 0.559 -3.281", "H 2.511 -0.388 0.484", "H 0.420 1.960 -0.275", "H 0.042 -1.641 -0.554", "H -0.800 -2.241 1.172", "H -0.500 -0.476 2.492", "H 1.304 0.059 2.377", "H -1.508 1.413 0.363", "H -2.299 -0.591 0.217", "H -0.299 1.020 2.071", "H -1.349 2.853 0.999"], "intermediate 2": ["O 1.935 -1.410 0.310", "Si 0.372 -1.813 0.397", "O 0.153 -3.407 0.186", "O -0.375 -1.434 1.775", "O -0.358 -0.972 -0.892", "B -1.848 -0.824 -1.200", "F -2.511 -1.868 -0.534", "F -2.005 -0.978 -2.587", "F 1.026 0.502 -2.212", "F 1.358 2.386 -0.942", "F 0.029 1.004 2.508", "O 2.451 1.007 1.292", "O -0.803 2.145 0.577", "O -2.241 0.480 -0.740", "H 2.210 -0.509 0.655", "H 0.471 -3.833 -0.624", "H 0.257 -0.339 -1.482", "H 1.220 1.511 -1.565", "H -1.391 1.491 0.057", "H 2.251 1.599 0.543", "H 1.652 1.074 1.865", "H -0.008 2.321 0.008", "H -0.448 1.643 1.471", "H -3.142 0.729 -0.992", "H -0.255 -0.505 2.127"], "saddle 2": ["O 2.194 0.475 0.474", "Si 1.546 -0.972 0.018", "O 1.247 -1.002 -1.585", "O 2.713 -2.058 0.390", "O 0.208 -1.267 0.900", "B -0.347 0.709 2.715", "F -1.669 0.611 2.901", "F 0.425 -0.017 3.532", "F -3.562 -3.123 -0.178", "F -2.154 -1.245 -0.126", "F 1.945 2.469 -1.315", "O -1.178 0.137 -2.077", "O 0.138 1.588 1.826", "O -0.400 2.397 -0.856", "H 2.274 1.171 -0.218", "H 0.401 -0.596 -1.901", "H 2.487 -3.000 0.356", "H -0.703 -1.276 0.490", "H 0.910 2.463 -1.137", "H -1.697 -0.400 -1.418", "H -1.673 0.120 -2.911", "H -0.448 2.163 0.095", "H 1.053 1.366 1.521", "H -0.759 1.603 -1.340", "H -2.952 -2.315 -0.156"], "the products' complex": ["O -1.063 -2.908 0.165", "Si -0.495 -1.570 -0.567", "O -0.420 -1.944 -2.147", "O -1.458 -0.246 -0.324", "O 0.936 -1.179 0.114", "B 1.643 2.370 -0.898", "F 1.187 2.841 0.353", "F 0.543 2.238 -1.776", "F -1.079 -2.580 2.843", "F 2.244 1.097 -0.722", "F 2.577 3.261 -1.429", "O -0.776 1.373 1.790", "O 0.362 0.143 -3.666", "O 0.053 -0.548 3.414", "H -1.108 -2.877 1.147", "H -0.154 -1.208 -2.762", "H -2.348 -0.233 -0.708", "H -0.160 -0.277 4.321", "H 1.374 -0.344 -0.142", "H -1.108 0.845 1.028", "H -0.056 1.908 1.407", "H -0.312 0.423 -4.305", "H 0.454 0.898 -3.053", "H -0.600 -1.692 3.098", "H -0.238 0.210 2.819"], "intermediate 3": ["O 1.060 1.922 0.765", "Si 1.586 0.888 -0.379", "O 2.687 1.733 -1.247", "O 2.344 -0.415 0.264", "O 0.324 0.435 -1.310", "B 0.251 -0.541 -2.374", "F 1.486 -0.649 -3.060", "F -0.765 -0.185 -3.284", "F -0.065 -1.840 -1.846", "F -0.115 0.652 2.815", "F 0.977 -1.359 2.473", "O -2.079 1.502 -0.621", "O -2.153 0.007 1.436", "O -1.057 -2.180 0.705", "H 0.616 1.546 1.561", "H 2.846 1.458 -2.162", "H 1.917 -0.874 1.016", "H -1.415 0.352 2.036", "H 0.485 -0.445 2.685", "H -2.751 1.276 -1.283", "H -1.220 1.172 -0.988", "H -1.789 -0.902 1.098", "H -2.188 0.632 0.610", "H -0.704 -2.062 -0.202", "H -0.275 -2.123 1.290"], "held point 2": ["O 0.307 2.073 1.246", "Si 1.357 0.852 1.347", "O 2.295 0.999 2.671", "O 2.395 0.701 0.118", "O 0.519 -0.598 1.434", "B -0.544 -1.062 2.104", "F -0.878 -2.352 2.034", "F -1.297 -0.291 2.896", "F -2.646 -0.724 -0.020", "F 1.711 1.352 -2.322", "F -0.540 1.117 -2.689", "O -1.243 -1.297 -1.858", "O 1.038 -2.339 -0.847", "O -1.739 1.872 -0.382", "H -0.486 2.010 0.626", "H 1.879 1.066 3.544", "H 2.128 0.946 -0.805", "H -0.963 -0.425 -2.237", "H -1.334 1.684 -1.260", "H -2.023 -1.008 -0.827", "H 0.646 1.245 -2.507", "H 0.956 -3.273 -0.601", "H 1.051 -1.856 0.001", "H -2.178 1.029 -0.146", "H -0.409 -1.721 -1.519"], "saddle 3": ["O 1.139 -3.183 0.105", "Si 0.607 -1.747 -0.436", "O 1.905 -0.984 -1.030", "O -0.665 -1.847 -1.402", "O 0.045 -0.850 0.919", "B 0.869 -0.289 2.058", "F 1.970 -1.114 2.265", "F 0.059 -0.244 3.193", "F -1.015 -0.088 -3.034", "F -3.885 -0.226 -0.751", "F -1.982 0.430 0.565", "O -0.280 2.307 0.305", "O 1.024 1.248 -2.202", "O 1.298 1.058 1.641", "H 0.526 -3.787 0.549", "H 1.703 -0.108 -1.472", "H -0.848 -1.096 -2.120", "H -3.098 0.033 -0.220", "H -0.879 -0.350 0.781", "H -0.525 3.170 0.682", "H -1.089 1.706 0.349", "H 0.207 0.811 -2.586", "H 0.685 1.810 -1.485", "H 1.725 1.569 2.347", "H 0.504 1.770 0.979"]}, "run_times": ["search by a learned potential (OrbMol-v2) plus a model of solvation (25 atoms): 605 s on 32 vCPUs (AMD EPYC).", "convergence of saddles, with the descents to their ends, by B3LYP-D4 in C-PCM water, in PySCF, 9 runs (25 atoms): 404 to 1,344 s each on 8 vCPUs (AMD EPYC, Intel Xeon).", "relaxation of the lowest candidates by B3LYP-D4 in C-PCM water, in PySCF, 7 runs (25 atoms): 92 to 671 s each on 8 vCPUs (AMD EPYC, Intel Xeon).", "vibrations by B3LYP-D4 in C-PCM water, in PySCF, 10 runs (25 atoms): 815 to 1,332 s each on 16 vCPUs (AMD EPYC, Intel Xeon).", "def2-TZVPD single points in PySCF, in four functionals in SMD water, and in ωB97M-V also in C-PCM and a vacuum, 14 runs (25 atoms): 368 to 753 s each on 8 vCPUs (AMD EPYC, Intel Xeon).", "search by a learned potential (OrbMol-v2) plus a model of solvation, 3 runs (11 to 14 atoms): 91 to 416 s each on 16 vCPUs (AMD EPYC).", "relaxation of the lowest candidates by B3LYP-D4 in C-PCM water, in PySCF, 9 runs (2 to 14 atoms): 12 to 232 s each on 4 vCPUs (AMD EPYC).", "vibrations by B3LYP-D4 in C-PCM water, in PySCF, 6 runs (2 to 14 atoms): 7 to 282 s each on 4 vCPUs (AMD EPYC).", "def2-TZVPD single points in PySCF, in four functionals in SMD water, and in ωB97M-V also in C-PCM and a vacuum, 6 runs (2 to 14 atoms): 11 to 206 s each on 4 vCPUs (AMD EPYC, Intel Xeon).", "search by a learned potential (OrbMol-v2) plus a model of solvation, 3 runs (2 to 9 atoms): 11 to 208 s each on 4 vCPUs (AMD EPYC)."]}